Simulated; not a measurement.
{"material": "amorphous SiO₂/largely crystalline HfO₂ with an oxide layer of 75% Be and 25% Sr", "family": "dipole layers between amorphous silica and largely crystalline hafnia", "design": {"dopant": "Be", "codopant": "Sr", "share": 25}, "added_cations_1e14_per_cm2": {"Be": 5.44, "Sr": 1.81}, "method": "Learned potentials made this structure. NEP89 quenched the two films, and PET-MAD relaxed them, and then, with every mass set to 25 u, melted the middle of the stack at 5000 K, held it at 3200 K for 4.5 ps, cooled it to 1400 K in 9 ps and then to 100 K, and relaxed it. r²SCAN at 500 eV (PAW, Γ point, dipole correction) then relaxed it for up to 12 steps, towards 0.12 eV/Å. Atoms tagged 0 stayed where the potentials put them, and those tagged 2 moved as one body. The undoped stacks' and crystalline oxides' values were calculated beforehand in the DFT code, with the same PAW files. A threshold shift is the vacuum step of a blank, which is the same stack with a layer of HfO₂, less this stack's.", "check_against_measurements": "This method missed its check: for six elements, differences between mean shifts were 0.32 V off, where 0.25 was allowed and predicting no change gives 0.44. That supports a large change's direction, and not its size. The other quantities are unchecked. No measured shift was compared for Be. Measured with Sr alone, in other stacks: the most negative of five caps of unknown dose (Kirsch et al., Applied Physics Letters, 2008), whose shifts were 0.25 to 0.6 V in size (Sivasubramani et al., VLSI Symposium 2007).", "limits": "There is no silicon channel, gate metal or fixed charge, and the layer was put at the interface by hand. The potentials have no explicit long-range electrostatics. PET-MAD's energies favour large dipoles more than r²SCAN's do, so it probably exaggerates differences between layers. The slab's free faces can set its gap. The melt's height is fixed by an assumed volume for each oxide, which the added thickness mostly repeats.", "note": "This is one small glass. Its step scatters from glass to glass by 0.6 to 1.2 V, depending on the layer, so only the mean of many is a prediction. A state's shares are as the DFT code divides it among the atoms, and another division would give other shares.", "zero_of_the_shifts": "The blank only adds HfO₂ to HfO₂, which should shift nothing, yet its vacuum step lies 0.26 ± 0.05 V from that of the stack with no layer, for an unknown cause. So the zero of these shifts is unsure by about that much, and those from the blank were mostly more negative than the measured ones.", "threshold_shift_of_all_cells_V": {"mean": -0.321, "standard_error": 0.072, "cells": 128, "mean_from_the_stack_with_no_layer": -0.056}, "r2SCAN": {"vacuum_step_hafnia_less_silica_eV": -0.761, "slab_gap_eV": 4.064, "highest_filled_state_shares": {"Si": 0.0, "O": 0.95, "Hf": 0.05, "Be": 0.0, "Sr": 0.0}, "lowest_empty_state_shares": {"Si": 0.08, "O": 0.6, "Hf": 0.2, "Be": 0.07, "Sr": 0.05}, "threshold_shift_V": -1.171, "largest_force_left_eV_per_angstrom": 0.11, "dopants": {"Be": {"effective_coordination_number": 2.86, "oxygen_bond_angstrom": 1.545, "share_of_its_oxygens_on_Si": 0.57, "share_of_its_oxygens_on_Hf": 0.5}, "Sr": {"effective_coordination_number": 5.78, "oxygen_bond_angstrom": 2.556, "share_of_its_oxygens_on_Si": 0.38, "share_of_its_oxygens_on_Hf": 0.69}}, "Si_O_Si_bridges": 42, "oxygens_on_one_Si": 12, "O_O_bonds": 0}, "structure_from_the_learned_potentials": {"cell_angstrom": [10.5, 10.5, 28.0], "elements": "Si O O O O Si Si O O O Si O Si O O Si Si O Si Si O O O O O O O Si O O Si O O O O O O O Si O Si Si O O Si O Si O O O O Si O O O O Si O O O Si O O Si O O Si O O Si Si Si O Hf Hf O O O O O O O O Hf O Hf O O O O O Hf O Hf O Hf O O O O O Hf Hf O O Hf Hf O O O O O Hf Hf O O O O Hf Hf O O O O Hf Hf O O O O Hf Hf O O Hf Hf O Hf Hf O O O Hf O Be O O Be Sr Be O O Sr Be O O O Be O Be", "tags": "0000010110110111001010101011001011000011011001010110110111100001101001002212221211111122212121211221211122121112221111221221121112222221122122111111111111111111", "positions_angstrom": [[2.89, 8.423, 5.808], [7.888, 6.806, 6.156], [8.286, 2.009, 7.135], [9.665, 8.575, 5.66], [4.387, 8.602, 5.233], [0.526, 0.106, 12.815], [6.776, 9.222, 8.69], [4.069, 3.205, 9.845], [8.031, 5.663, 13.528], [8.072, 8.752, 7.826], [9.698, 8.77, 11.152], [0.104, 4.983, 10.258], [1.938, 3.24, 6.875], [6.973, 10.357, 9.819], [6.25, 6.43, 11.944], [9.264, 5.789, 9.919], [1.843, 8.073, 8.349], [3.144, 2.26, 6.396], [3.775, 9.538, 15.519], [1.388, 6.0, 6.35], [6.285, 2.3, 10.578], [4.971, 0.527, 5.643], [0.17, 9.038, 12.456], [1.742, 9.541, 5.451], [8.095, 5.069, 10.797], [8.966, 5.626, 8.345], [9.521, 7.302, 10.513], [7.285, 5.16, 12.175], [0.643, 9.047, 7.808], [0.4, 2.81, 6.571], [0.376, 0.794, 10.07], [2.182, 4.626, 6.112], [3.104, 8.404, 12.4], [0.204, 0.268, 14.437], [7.006, 9.18, 5.398], [5.868, 2.868, 6.087], [1.496, 6.551, 7.882], [10.315, 5.756, 6.053], [2.785, 7.46, 11.178], [6.47, 7.842, 9.556], [8.16, 8.385, 6.232], [6.937, 10.116, 11.45], [8.255, 9.189, 11.792], [10.125, 0.452, 6.18], [8.85, 5.644, 6.721], [1.933, 1.328, 9.986], [0.329, 9.528, 6.27], [2.0, 8.186, 9.94], [4.987, 1.571, 8.147], [6.864, 0.826, 12.471], [1.955, 3.582, 11.235], [9.874, 1.693, 7.152], [10.291, 9.771, 10.043], [5.749, 8.984, 11.764], [2.157, 7.042, 5.373], [4.205, 7.033, 10.518], [5.66, 7.556, 10.916], [0.204, 4.75, 12.952], [4.073, 0.158, 16.673], [5.635, 9.435, 7.563], [4.702, 1.822, 6.554], [6.578, 3.609, 8.449], [3.113, 8.473, 7.425], [1.03, 4.869, 11.58], [10.4, 1.116, 11.666], [1.97, 3.516, 8.46], [2.492, 2.887, 9.863], [10.328, 1.296, 8.637], [8.047, 4.34, 6.257], [5.504, 2.667, 9.275], [7.188, 3.207, 6.979], [5.518, 9.542, 5.95], [3.554, 2.101, 20.939], [0.054, 0.63, 22.332], [8.984, 7.675, 17.312], [7.05, 2.1, 20.944], [5.299, 4.588, 22.709], [5.305, 7.029, 22.76], [7.551, 6.394, 17.85], [5.306, 9.837, 22.706], [2.026, 2.132, 14.716], [5.465, 8.669, 19.034], [5.141, 5.844, 18.507], [3.61, 9.829, 18.62], [0.034, 1.922, 16.61], [9.88, 5.531, 14.638], [0.051, 4.628, 20.752], [0.048, 7.352, 20.947], [0.059, 9.879, 20.748], [10.473, 9.284, 16.832], [1.807, 9.834, 22.703], [5.538, 7.406, 17.234], [3.551, 4.629, 20.754], [3.532, 4.473, 18.665], [0.052, 2.103, 20.946], [6.928, 4.754, 18.715], [1.736, 8.776, 19.076], [3.552, 7.349, 20.95], [8.8, 4.588, 22.708], [8.605, 3.519, 18.986], [7.056, 7.347, 20.941], [5.297, 2.052, 17.178], [6.781, 4.282, 15.068], [8.974, 0.812, 18.674], [1.806, 1.776, 22.756], [3.555, 0.63, 22.331], [1.734, 7.212, 16.878], [8.798, 7.032, 22.767], [5.288, 0.682, 18.762], [3.587, 8.141, 17.455], [9.057, 7.24, 15.323], [3.558, 9.874, 20.749], [7.052, 5.882, 22.336], [8.8, 3.218, 21.234], [5.298, 3.348, 19.025], [4.886, 8.381, 15.359], [1.869, 3.381, 19.15], [8.867, 8.804, 19.055], [7.051, 0.632, 22.335], [8.802, 8.468, 21.232], [6.876, 3.594, 17.038], [1.8, 4.584, 22.708], [8.806, 9.841, 22.7], [2.82, 5.602, 17.226], [8.744, 2.386, 17.352], [1.802, 8.465, 21.232], [5.964, 5.973, 15.588], [1.954, 0.746, 18.458], [0.098, 6.675, 17.772], [5.3, 1.781, 22.762], [5.301, 3.22, 21.234], [5.305, 8.466, 21.233], [1.796, 7.026, 22.762], [7.053, 9.878, 20.751], [0.047, 5.88, 22.338], [7.102, 10.146, 18.563], [2.153, 9.053, 15.518], [1.803, 3.218, 21.232], [3.549, 5.88, 22.339], [7.15, 1.101, 16.998], [8.8, 1.78, 22.761], [7.053, 4.625, 20.753], [0.205, 10.199, 18.681], [6.684, 3.748, 12.779], [6.592, 2.29, 12.016], [2.124, 0.378, 12.674], [8.855, 4.033, 15.539], [0.711, 9.678, 15.537], [3.019, 4.256, 15.183], [0.714, 1.642, 15.297], [3.381, 2.864, 17.305], [5.246, 3.009, 15.25], [6.956, 7.935, 14.159], [3.199, 9.766, 12.891], [3.868, 10.462, 14.136], [1.204, 6.128, 15.238], [7.106, 8.795, 16.983], [2.762, 1.095, 13.951], [1.987, 6.169, 11.692], [2.163, 2.249, 18.158]]}, "structure_after_r2SCAN": {"cell_angstrom": [10.5, 10.5, 28.0], "elements": "Si O O O O Si Si O O O Si O Si O O Si Si O Si Si O O O O O O O Si O O Si O O O O O O O Si O Si Si O O Si O Si O O O O Si O O O O Si O O O Si O O Si O O Si O O Si Si Si O Hf Hf O O O O O O O O Hf O Hf O O O O O Hf O Hf O Hf O O O O O Hf Hf O O Hf Hf O O O O O Hf Hf O O O O Hf Hf O O O O Hf Hf O O O O Hf Hf O O Hf Hf O Hf Hf O O O Hf O Be O O Be Sr Be O O Sr Be O O O Be O Be", "tags": "0000010110110111001010101011001011000011011001010110110111100001101001002212221211111122212121211221211122121112221111221221121112222221122122111111111111111111", "positions_angstrom": [[2.89, 8.423, 5.808], [7.888, 6.806, 6.156], [8.286, 2.009, 7.135], [9.665, 8.575, 5.66], [4.387, 8.602, 5.233], [0.705, 0.068, 12.719], [6.776, 9.222, 8.69], [4.085, 3.214, 9.819], [8.224, 5.66, 13.447], [8.072, 8.752, 7.826], [9.764, 8.748, 11.12], [0.18, 4.94, 10.174], [1.938, 3.24, 6.875], [7.001, 10.363, 9.804], [6.361, 6.427, 11.927], [9.346, 5.77, 9.892], [1.843, 8.073, 8.349], [3.144, 2.26, 6.396], [4.069, 9.55, 15.332], [1.388, 6.0, 6.35], [6.267, 2.27, 10.585], [4.971, 0.527, 5.643], [0.253, 9.014, 12.404], [1.742, 9.541, 5.451], [8.176, 5.044, 10.743], [8.966, 5.626, 8.345], [9.609, 7.268, 10.51], [7.412, 5.166, 12.135], [0.643, 9.047, 7.808], [0.4, 2.81, 6.571], [0.444, 0.755, 10.016], [2.182, 4.626, 6.112], [3.148, 8.261, 12.401], [0.466, 0.263, 14.34], [7.006, 9.18, 5.398], [5.868, 2.868, 6.087], [1.496, 6.551, 7.882], [10.315, 5.756, 6.053], [2.861, 7.373, 11.13], [6.526, 7.84, 9.549], [8.16, 8.385, 6.232], [7.002, 10.11, 11.431], [8.313, 9.154, 11.747], [10.125, 0.452, 6.18], [8.85, 5.644, 6.721], [2.013, 1.239, 9.849], [0.329, 9.528, 6.27], [2.045, 8.146, 9.936], [4.987, 1.571, 8.147], [6.996, 0.825, 12.448], [1.951, 3.435, 11.191], [9.874, 1.693, 7.152], [10.33, 9.747, 10.003], [5.802, 8.987, 11.746], [2.157, 7.042, 5.373], [4.297, 7.01, 10.475], [5.734, 7.544, 10.914], [0.303, 4.712, 12.855], [4.38, 0.164, 16.479], [5.635, 9.435, 7.563], [4.702, 1.822, 6.554], [6.578, 3.609, 8.449], [3.113, 8.473, 7.425], [1.11, 4.78, 11.484], [10.536, 1.094, 11.614], [1.97, 3.516, 8.46], [2.528, 2.815, 9.81], [10.328, 1.296, 8.637], [8.047, 4.34, 6.257], [5.517, 2.661, 9.274], [7.188, 3.207, 6.979], [5.518, 9.542, 5.95], [3.887, 2.119, 20.764], [0.386, 0.649, 22.157], [9.297, 7.685, 17.167], [7.382, 2.119, 20.768], [5.632, 4.606, 22.533], [5.638, 7.048, 22.584], [7.879, 6.386, 17.679], [5.638, 9.856, 22.53], [2.308, 2.115, 14.482], [5.79, 8.682, 18.859], [5.461, 5.845, 18.349], [3.926, 9.836, 18.444], [0.374, 1.956, 16.456], [10.142, 5.553, 14.553], [0.384, 4.647, 20.576], [0.381, 7.37, 20.771], [0.392, 9.898, 20.572], [10.785, 9.273, 16.688], [2.139, 9.853, 22.527], [5.836, 7.407, 17.087], [3.884, 4.648, 20.578], [3.86, 4.47, 18.495], [0.384, 2.122, 20.77], [7.247, 4.755, 18.552], [2.051, 8.78, 18.891], [3.885, 7.368, 20.774], [9.132, 4.606, 22.532], [8.927, 3.53, 18.813], [7.389, 7.366, 20.765], [5.618, 2.044, 17.016], [7.063, 4.288, 14.96], [9.3, 0.821, 18.496], [2.139, 1.795, 22.58], [3.887, 0.649, 22.155], [2.042, 7.204, 16.722], [9.131, 7.051, 22.591], [5.607, 0.682, 18.58], [3.899, 8.141, 17.298], [9.352, 7.293, 15.155], [3.891, 9.893, 20.573], [7.385, 5.9, 22.16], [9.133, 3.236, 21.059], [5.62, 3.352, 18.86], [5.182, 8.4, 15.185], [2.198, 3.382, 18.977], [9.184, 8.816, 18.884], [7.384, 0.651, 22.159], [9.134, 8.486, 21.056], [7.183, 3.57, 16.891], [2.132, 4.603, 22.532], [9.139, 9.859, 22.524], [3.128, 5.606, 17.064], [9.066, 2.399, 17.188], [2.134, 8.484, 21.056], [6.223, 5.959, 15.481], [2.284, 0.756, 18.278], [0.394, 6.64, 17.58], [5.632, 1.8, 22.586], [5.634, 3.239, 21.058], [5.638, 8.484, 21.057], [2.128, 7.045, 22.586], [7.385, 9.896, 20.575], [0.38, 5.899, 22.162], [7.429, 10.153, 18.382], [2.452, 9.052, 15.357], [2.136, 3.237, 21.056], [3.882, 5.898, 22.163], [7.475, 1.094, 16.818], [9.133, 1.799, 22.586], [7.386, 4.644, 20.577], [0.533, 10.223, 18.522], [6.836, 3.744, 12.714], [6.693, 2.284, 11.997], [2.302, 0.278, 12.494], [9.153, 4.057, 15.446], [1.007, 9.659, 15.401], [3.313, 4.229, 15.018], [1.017, 1.657, 15.134], [3.702, 2.865, 17.132], [5.54, 3.004, 15.101], [7.27, 8.007, 14.082], [3.358, 9.656, 12.77], [4.106, 10.434, 13.919], [1.492, 6.112, 15.074], [7.416, 8.795, 16.802], [3.007, 1.062, 13.71], [2.134, 6.02, 11.559], [2.488, 2.259, 17.98]]}, "run_times": ["melt and quench of 2 cells with the learned potential PET-MAD, 64 runs (160 atoms): 2,404 to 5,234 s each on 4 vCPUs (AMD EPYC, Intel Xeon).", "r²SCAN relaxation, 128 runs (160 atoms): 104 to 851 s each on 16 vCPUs (AMD EPYC, Intel Xeon).", "HSE06 single point, 4 runs (160 atoms): 372 to 573 s each on 16 vCPUs (AMD EPYC, Intel Xeon)."]}